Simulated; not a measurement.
{"fragment": "Rh(C2H4)", "formula": "RhC2H4", "face": "RhAl(110)", "about": "Part of a network of reactions for the thermal atomic layer deposition of RhAl on itself. The slab was cut from the crystal at rev-vdW-DF2's lattice (a = 2.990 Å), and is 6.4 Å thick, with its lowest 50% of atoms held and Al and Rh outermost. In rev-vdW-DF2 it had the lowest surface energy of 8 endings of 5 low-index faces that aren't polar, each in its smallest cell, at chemical potentials midway between those of the film's equilibria with its two neighbouring solids. In rev-vdW-DF2's tests of this slab with Cl, CO and an adatom, a finer k-mesh than the energies' moved an energy of adsorption by up to 0.04 eV (2.3%), a wider cell (where the site was the same) by 0.009 eV (0.5%), and more held layers by 0.06 eV (3.7%), where the percentages are of those energies' mean size.", "method": "Plane-wave PAW DFT. rev-vdW-DF2 made the structures and vibrations, from starts that learned potentials proposed, and r²SCAN+rVV10, optB88-vdW and RPBE are single points on those structures. optB88-vdW is close kin to rev-vdW-DF2, so their agreement shows little, and RPBE has no dispersion, so it binds large fragments too weakly. A star marks what is adsorbed. Each fragment is alone in its cell on a clean face, where a film that grows is crowded and rough. Energies are electronic, with no zero-point energy unless they say so. The slab is Al32Rh32, with its lowest 32 atoms held, in a cell of 1.01 nm² by 25 Å, with a dipole correction. Its k-mesh is 2×2 shifted for structures and 3×3 for energies, which are extrapolated from a Gaussian smearing of 0.2 eV. Each energy had a search for lower electronic states. rev-vdW-DF2's also tested for a magnet, and the other methods have spin only where it found one. Free molecules and solids were relaxed in rev-vdW-DF2 too, in cells and meshes of their own, and each method has one cutoff for them and the slab. Atoms count as bonded within 1.22 times the sum of their covalent radii plus 0.1 Å, and hollows of different stacking aren't told apart. Wavenumbers are with the slab held still, so by the reduced mass the stretch of a bond to one of its atoms is too low, by up to about half where that atom is much the lighter.", "search": "The learned potential PET-MAD relaxed 112 starts, which were made by docking it at random sites. It then tried 64 changes to the lowest. Another learned potential relaxed 144 more starts. DFT relaxed 5 of the proposed structures.", "known_errors": ["Against 9 binding energies of H, O and small molecules on Ru, Rh and Ir, derived from measurements, the mean absolute error was 0.33 eV (29% of the mean size) in rev-vdW-DF2, 0.49 (43%) in r²SCAN+rVV10, 0.33 (29%) in optB88-vdW and 0.29 (25%) in RPBE. In rev-vdW-DF2, all of them were too strong. RPBE's error is mostly that of NH₃ and two alkanes, which it binds too weakly or not at all. In rev-vdW-DF2, 7 differences between them of over 0.2 eV (0.61 on average) were 25% off, and 100% had the right sign. So rev-vdW-DF2 missed our pass mark (0.2 eV and 25%, with differences under 50% off and 85% right in sign). Trends between faces are barely tested. No measured case had a halogen, a precursor or a large ligand, or was on Mo or a compound.", "In all 26 whole reactions that were checked against tabulated enthalpies (of metal halides, carbonyls and RuO₄), all four methods put the way from the gaseous precursor to the film too far uphill, by a mean 1.6 to 1.9 eV a molecule (47% to 57% of the mean size). Their spread doesn't show this error, and how it's shared among the steps is unknown.", "A random 75 early fragments were searched again, about three times as hard and from another seed. In rev-vdW-DF2 that found a state over 0.1 eV lower (3% of a mean formation energy) in 6 of them, by at most 0.8 eV. The larger ones among them had had about 50 to 65 starts on PET-MAD, where later ones have 112."], "first_starts_that_became_something_else_on_PET-MAD": {"Rh(CH2CH)* + H*": 9, "RhH(CH2CH)*": 6}, "formation_energy_eV": {"reaction": "Rh(solid) + 2 CH4(g) → Rh(C2H4)* + 2 H2(g)", "rev-vdW-DF2": 2.0, "r²SCAN+rVV10": 2.11, "optB88-vdW": 1.89, "RPBE": 2.33, "range": "0.44 eV, 21% of their mean size (0.22 eV without RPBE)", "signs": "agree"}, "in_rev-vdW-DF2": {"bonded": "Rh to 2 Al and 2 Rh", "bonds_to_the_slab_Å": {"Rh1–Al(s)": [2.35, 2.38], "Rh1–Rh(s)": [2.76, 2.85]}, "own_bonds_Å": {"Rh1–C2": 2.23, "C2–H3": 1.09, "C2–H4": 1.09, "Rh1–C5": 2.13, "C2–C5": 1.4, "C5–H6": 1.1, "C5–H7": 1.09}, "bader_charge_e": -0.85, "bader_charges_e": {"Rh1": -0.78, "C2": -0.09, "H3": 0.03, "H4": 0.03, "C5": -0.12, "H6": 0.03, "H7": 0.04}, "work_function_eV": {"clean": 5.05, "with_it": 4.61}, "d_band_centre_of_the_bonded_atoms_when_clean_eV": -1.61, "largest_move_of_a_slab_atom_Å": 0.15, "wavenumbers_cm-1": "52 62 69 115 154 161 335 399 555 791 886 898 909 1182 1224 1405 1490 3001 3024 3081 3108", "poses_and_their_eV_above_it_on_the_structures_mesh": [["Rh to 2 Al and 2 Rh", 0.0], ["Rh to 2 Al and 2 Rh", 0.02]], "structure_Å": "Rh1 0.00 0.00 1.68; C2 -1.76 0.49 2.95; H3 -2.26 1.40 2.62; H4 -2.40 -0.39 3.00; C5 -0.56 0.55 3.66; H6 -0.25 -0.28 4.30; H7 -0.09 1.52 3.87; Al(s) 0.86 1.33 -0.05; Al(s) -1.02 -1.34 0.00; Rh(s) 1.64 -1.23 -0.17; Rh(s) -1.82 1.22 -0.14"}, "run_times": ["a search for a fragment's poses with the learned potential PET-MAD (71 atoms): 347 s on 16 vCPUs (AMD EPYC).", "relaxations with a learned potential, and not DFT (71 atoms): 18 s on one shared H100.", "rev-vdW-DF2 relaxation of a slab, 6 runs (64 to 71 atoms): 21 to 287 s each on 16 vCPUs (AMD EPYC).", "rev-vdW-DF2 single point on a slab, with a search for lower electronic states, 3 runs (64 to 71 atoms): 12 to 160 s each on 16 vCPUs (AMD EPYC).", "r²SCAN+rVV10 single point on a slab, with a search for lower electronic states, 2 runs (64 to 71 atoms): 72 to 150 s each on 16 vCPUs (AMD EPYC, Intel Xeon).", "optB88-vdW single point on a slab, with a search for lower electronic states, 2 runs (64 to 71 atoms): 21 to 29 s each on 16 vCPUs (AMD EPYC).", "RPBE single point on a slab, with a search for lower electronic states, 2 runs (64 to 71 atoms): 18 to 37 s each on 16 vCPUs (AMD EPYC).", "rev-vdW-DF2 force constants of an adsorbate by finite differences in the DFT code, 2 runs (71 atoms): 156 to 319 s each on 16 vCPUs (AMD EPYC, Intel Xeon)."]}